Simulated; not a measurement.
{"formula": "Sc6NiRu", "space_group": "I4/mmm", "property": "magnetic ordering temperature, exchange couplings and magnons", "method": {"name": "r²SCAN linear response, with a classical Monte Carlo", "program": "The DFT code and UppASD 6.0.2"}, "notes": ["The spins are turned slightly, with all the electrons free to relax, and the energy is mapped on E = −Σ J e·e over pairs of unit vectors, so a positive J favours parallel spins.", "The Curie–Weiss temperature is much rougher than an ordering temperature, and can have the wrong sign where couplings compete.", "A coupling's neighbours are the number of such pairs that an atom of its first site has, on average.", "An element's sites are numbered as they come in the structure.", "The remaining notes are on the crystal's structure and ground state.", "r²SCAN can give a metal moments that are too large, or that the real one lacks, and can choose the wrong order."], "caution": "Some of these results are doubtful; see the notes after them.", "values": {"curie_temperature_K": 284, "mean_field_temperature_K": 505, "curie_weiss_temperature_K": 492, "model_keeps_the_order": true, "magnon_bandwidth_meV": 612, "mean_spins_with_what_they_induce_μB": {"Sc1": 1.62, "Ni": 0.79}, "chief_couplings": [{"pair": "Sc1–Sc1", "distance_Å": 3.24, "neighbours": 4, "J_meV": 53.5}, {"pair": "Sc1–Sc1", "distance_Å": 4.58, "neighbours": 4, "J_meV": -18.0}, {"pair": "Sc1–Sc1", "distance_Å": 6.48, "neighbours": 4, "J_meV": -10.8}, {"pair": "Sc1–Sc1", "distance_Å": 7.83, "neighbours": 1, "J_meV": -6.4}, {"pair": "Sc1–Ni", "distance_Å": 3.96, "neighbours": 1, "J_meV": 11.9}, {"pair": "Sc1–Ni", "distance_Å": 6.06, "neighbours": 4, "J_meV": 2.8}, {"pair": "Ni–Ni", "distance_Å": 6.48, "neighbours": 4, "J_meV": 10.9}]}, "structure": {"cell": {"a": 4.579, "c": 15.759}, "sites": [["Sc", "4e", 0, 0, 0.2515], ["Sc", "8g", 0, 0.5, 0.0975], ["Ni", "2a", 0, 0, 0], ["Ru", "2b", 0, 0, 0.5]], "relaxed_in": "r²SCAN", "starting_structure": "a calculated one from the Alexandria database"}, "ground_state": {"method": "r²SCAN", "program": "dft", "energy_above_hull_meV_per_atom": 63, "magnetic_order": "ferromagnetic"}, "notes_on_the_results": {"notes": ["In this calculation it is a metal. The moments on Sc2 (0.32 μB) and Ru (0.21 μB) count as induced, and not as spins. Induced moments are by Hirshfeld's partitioning.", "All of one atom's couplings add up to: Sc1 +137, Ni +113 meV. The model fades them out between 12 and 24 Å, and each sum is of the faded ones, though the chief couplings are given whole.", "In the model this order is stable against every small turn, so no spiral, canting or other order lies lower. But the DFT code, with all the couplings that its k-mesh gives and none faded out, warned that the order is unstable. So it is doubtful that the order holds, though the model keeps it.", "Couplings that oppose this order cancel 46% of those that favour it. The Monte Carlo's figure is sensitive to errors in that share.", "The magnons are from linear spin-wave theory without anisotropy, and the stiffness D of ħω = Dq² is 90 meV Å², the geometric mean of three principal values that run from 35 to 600. That is an exchange stiffness A of 0.88 pJ/m. But the long waves depend too much on distant couplings for that to be given as a value. The higher magnons would be broadened by the electrons' spin flips.", "The response is on a k-mesh of 512 points, with a smearing of 0.1 eV.", "A metal's distant couplings converge slowly. In our test on 142 metals of up to 16 atoms, by the force theorem, a k-mesh 1.5 times as fine, with the couplings faded out by 36 Å, changed the mean-field temperature by a median 1%. It changed those stiffnesses and magnon speeds that we would give as values by a median 3%, and one in ten by over 14%, and it reversed the order's stability against small turns in 9 of the metals."]}, "run_times": {"this_property": ["r²SCAN single point (8 atoms, 100 k-points, spin-polarised, light settings): 14 s on 4 vCPUs (Intel Xeon).", "r²SCAN single point with exchange couplings (8 atoms, 512 k-points, spin-polarised): 26 min on 8 vCPUs (Intel Xeon).", "UppASD, classical Heisenberg Monte Carlo temperature scan with the model's ground state and spin waves (3 spins and 1,593 couplings per cell, supercells of some thousands of spins): 7.9 min on 2 vCPUs (AMD EPYC).", "Together these used 3.7 vCPU-hours."]}}